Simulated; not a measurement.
{"material": "amorphous SiO₂/largely crystalline HfO₂ with an oxide layer of Sn, at 3.6×10¹⁴ cations/cm²", "family": "thinner and thicker dipole layers between amorphous silica and largely crystalline hafnia", "design": {"dopant": "Sn", "codopant": null, "share": 50, "cations": 4}, "added_cations_1e14_per_cm2": {"Sn": 3.63}, "method": "Learned potentials made this structure. NEP89 quenched the two films, and PET-MAD relaxed them, and then, with every mass set to 25 u, melted the middle of the stack at 5000 K, held it at 3200 K for 4.5 ps, cooled it to 1400 K in 9 ps and then to 100 K, and relaxed it. r²SCAN at 500 eV (PAW, Γ point, dipole correction) then relaxed it for up to 12 steps, towards 0.12 eV/Å. Atoms tagged 0 stayed where the potentials put them, and those tagged 2 moved as one body. The undoped stacks' and crystalline oxides' values were calculated beforehand in the DFT code, with the same PAW files. A threshold shift is the vacuum step of a blank, which is the same stack with a layer of HfO₂, less this stack's. The blank's layer has as many cations as this one. What HSE06 adds to the blank is taken from a blank with eight. No cell was tested for whether bonds still join the silica to the hafnia.", "check_against_measurements": "At this dose the method failed its check. With La, Al and Y, mean shifts from the blank were 0.165 V off, where predicting no shift gives 0.166, though the three came out in the measured order. From the stack with no layer, which wasn't the check's zero, they were 0.05 V off. The measured values were interpolated or scaled from other doses, and the other elements and quantities are unchecked at this one. No measured shift was compared for Sn.", "limits": "There is no silicon channel, gate metal or fixed charge, and the layer was put at the interface by hand. The potentials have no explicit long-range electrostatics. PET-MAD's energies favour large dipoles more than r²SCAN's do, so it probably exaggerates differences between layers. The slab's free faces can set its gap. The melt's height is fixed by an assumed volume for each oxide, which the added thickness mostly repeats.", "note": "This is one small glass. Its step scatters from glass to glass by 0.6 to 1.2 V, depending on the layer, so only the mean of many is a prediction. A state's shares are as the DFT code divides it among the atoms, and another division would give other shares.", "zero_of_the_shifts": "The blank only adds HfO₂ to HfO₂, which should shift nothing, yet its vacuum step lies 0.21 ± 0.05 V from that of the stack with no layer, for an unknown cause. So the zero of these shifts is unsure by about that much, and those from the blank were mostly more negative than the measured ones. This layer's mean shift is negative from the blank and positive from the stack with no layer, so the calculation doesn't show which way it moves a threshold.", "threshold_shift_of_all_cells_V": {"mean": -0.082, "standard_error": 0.066, "cells": 118, "mean_from_the_stack_with_no_layer": 0.111}, "left_out_of_the_mean_because": "the gap was under 0.2 eV", "r2SCAN": {"vacuum_step_hafnia_less_silica_eV": -1.537, "slab_gap_eV": 0.009, "highest_filled_state_shares": {"O": 0.93, "Si": 0.03, "Hf": 0.01, "Sn": 0.04}, "lowest_empty_state_shares": {"O": 0.7, "Si": 0.01, "Hf": 0.02, "Sn": 0.28}, "threshold_shift_V": 1.246, "largest_force_left_eV_per_angstrom": 0.094, "dopants": {"Sn": {"effective_coordination_number": 3.92, "oxygen_bond_angstrom": 2.012, "share_of_its_oxygens_on_Si": 0.09, "share_of_its_oxygens_on_Hf": 0.64}}, "Si_O_Si_bridges": 48, "oxygens_on_one_Si": 1, "O_O_bonds": 0}, "structure_from_the_learned_potentials": {"cell_angstrom": [10.5, 10.5, 28.0], "elements": "O O O O Si O O Si O Si O Si O O O O O Si Si O O Si Si Si O Si O O O Si O O O Si Si O O O Si O Si O O Si O Si O O Si O O O O O Si O O O O O O Si O Si Si O O O Si O O Si O O Hf O O O O O Hf O Hf Hf O O O Hf Hf O Hf Hf O O Hf Hf O O O O O O O O O Hf O O Hf Hf O O O O O O O Hf O O O Hf Hf Hf O Hf Hf O O O Hf O O O Hf O O O Hf O Hf O Hf O Sn O O O O O Sn Sn Sn O O O", "tags": "111010101100111010101010011111110101000001110000000000011001110011110001112212122212112122222111111122121221212212112121112111222212211221112122111111111111", "positions_angstrom": [[2.558, 5.931, 11.533], [7.674, 8.406, 9.586], [9.815, 2.614, 12.027], [5.884, 2.443, 5.576], [0.727, 2.9, 11.232], [0.564, 1.267, 5.491], [7.203, 1.767, 12.068], [8.22, 1.629, 8.376], [8.602, 6.021, 9.547], [3.712, 5.344, 10.586], [4.979, 0.571, 7.342], [3.121, 4.092, 7.759], [6.519, 9.673, 11.624], [0.468, 9.265, 9.794], [0.916, 7.727, 11.873], [8.508, 2.124, 5.337], [9.088, 9.14, 11.643], [9.2, 8.319, 5.953], [1.398, 8.132, 9.089], [8.0, 7.351, 5.347], [5.765, 0.958, 9.914], [5.835, 0.018, 8.595], [7.659, 8.562, 11.206], [1.862, 1.843, 8.853], [3.276, 1.653, 5.707], [4.323, 7.782, 9.159], [8.434, 2.136, 9.866], [3.235, 4.951, 9.093], [0.852, 4.405, 10.73], [0.922, 6.124, 11.139], [7.834, 4.288, 11.417], [0.889, 6.669, 9.553], [7.012, 6.582, 7.624], [8.456, 5.789, 11.166], [3.934, 6.487, 6.246], [2.914, 8.404, 9.62], [9.583, 1.3, 7.573], [5.411, 6.386, 5.552], [4.66, 1.943, 6.526], [0.157, 7.94, 5.304], [6.974, 6.236, 6.023], [0.806, 10.384, 12.181], [3.208, 1.871, 9.794], [8.328, 2.731, 11.363], [1.915, 0.639, 7.762], [9.534, 1.0, 5.97], [1.792, 3.168, 7.891], [2.84, 7.321, 5.387], [8.152, 7.243, 8.585], [7.395, 0.229, 8.188], [2.162, 9.77, 5.501], [4.149, 7.168, 7.688], [7.429, 4.682, 5.705], [3.195, 5.057, 6.471], [1.643, 8.293, 5.884], [4.601, 1.368, 12.077], [4.755, 6.603, 10.232], [9.048, 9.944, 5.702], [7.467, 2.858, 7.618], [9.894, 5.903, 11.85], [4.265, 3.915, 11.225], [6.041, 0.747, 11.502], [4.41, 3.12, 7.615], [1.981, 0.748, 6.116], [3.564, 2.414, 11.299], [0.666, 1.905, 9.922], [5.325, 9.041, 8.964], [2.113, 2.507, 12.071], [7.337, 3.072, 6.01], [9.196, 7.953, 7.556], [1.437, 8.235, 7.481], [0.206, 9.096, 11.412], [7.48, 0.624, 18.874], [0.469, 8.599, 19.106], [2.221, 0.512, 22.268], [0.469, 6.911, 22.692], [2.577, 9.847, 14.36], [2.225, 9.759, 20.684], [7.38, 1.986, 15.305], [5.722, 9.766, 20.68], [9.22, 0.513, 22.266], [5.722, 7.239, 20.881], [9.191, 9.996, 18.522], [5.721, 0.516, 22.264], [5.734, 6.61, 17.043], [0.542, 1.77, 15.133], [5.721, 1.989, 20.874], [7.499, 2.141, 17.428], [7.473, 8.353, 21.164], [7.472, 4.471, 22.637], [5.721, 5.766, 22.269], [0.473, 3.098, 21.166], [3.973, 4.47, 22.641], [0.497, 3.357, 19.024], [7.664, 7.388, 17.349], [0.506, 2.073, 17.085], [5.722, 1.076, 17.177], [3.957, 5.877, 18.768], [2.185, 6.137, 16.979], [2.197, 3.359, 17.07], [0.472, 4.468, 22.637], [9.222, 7.234, 20.871], [2.326, 0.86, 17.011], [7.475, 6.913, 22.691], [7.443, 8.54, 19.021], [7.472, 3.103, 21.163], [2.222, 7.232, 20.878], [2.048, 8.599, 17.121], [3.97, 8.351, 21.168], [9.266, 4.707, 18.554], [7.472, 9.721, 22.639], [0.47, 9.718, 22.635], [5.764, 3.621, 16.959], [2.222, 1.982, 20.876], [3.983, 0.6, 18.869], [4.003, 8.545, 19.021], [3.97, 6.911, 22.696], [5.735, 4.906, 18.532], [9.223, 1.985, 20.876], [9.435, 8.572, 17.107], [3.996, 3.388, 19.013], [2.204, 4.708, 18.546], [3.971, 3.102, 21.166], [3.803, 7.4, 17.362], [4.199, 1.912, 15.272], [2.217, 10.023, 18.539], [2.221, 5.762, 22.269], [5.721, 4.517, 20.682], [3.971, 1.662, 22.692], [3.973, 9.72, 22.641], [3.91, 2.097, 17.403], [7.47, 1.663, 22.69], [9.219, 9.762, 20.681], [4.533, 9.228, 16.646], [5.732, 9.987, 18.411], [9.222, 4.511, 20.68], [0.472, 1.66, 22.695], [0.484, 5.87, 18.91], [0.489, 7.304, 17.506], [0.418, 0.612, 18.598], [9.221, 5.764, 22.263], [7.444, 3.411, 19.038], [0.472, 8.348, 21.163], [2.224, 4.51, 20.685], [7.818, 10.492, 15.203], [9.034, 0.777, 16.881], [9.262, 3.309, 17.124], [6.066, 10.292, 14.17], [7.065, 9.26, 16.639], [9.458, 9.827, 14.381], [0.774, 0.153, 14.104], [5.785, 3.206, 14.682], [4.306, 10.416, 15.046], [7.496, 7.013, 11.745], [9.284, 6.117, 16.981], [7.512, 5.882, 18.771]]}, "structure_after_r2SCAN": {"cell_angstrom": [10.5, 10.5, 28.0], "elements": "O O O O Si O O Si O Si O Si O O O O O Si Si O O Si Si Si O Si O O O Si O O O Si Si O O O Si O Si O O Si O Si O O Si O O O O O Si O O O O O O Si O Si Si O O O Si O O Si O O Hf O O O O O Hf O Hf Hf O O O Hf Hf O Hf Hf O O Hf Hf O O O O O O O O O Hf O O Hf Hf O O O O O O O Hf O O O Hf Hf Hf O Hf Hf O O O Hf O O O Hf O O O Hf O Hf O Hf O Sn O O O O O Sn Sn Sn O O O", "tags": "111010101100111010101010011111110101000001110000000000011001110011110001112212122212112122222111111122121221212212112121112111222212211221112122111111111111", "positions_angstrom": [[2.541, 5.932, 11.524], [7.676, 8.397, 9.61], [9.81, 2.595, 12.041], [5.884, 2.443, 5.576], [0.713, 2.874, 11.236], [0.564, 1.267, 5.491], [7.194, 1.784, 12.075], [8.22, 1.629, 8.376], [8.608, 6.024, 9.56], [3.72, 5.346, 10.576], [4.979, 0.571, 7.342], [3.121, 4.092, 7.759], [6.518, 9.674, 11.67], [0.484, 9.262, 9.821], [0.847, 7.707, 11.912], [8.508, 2.124, 5.337], [9.092, 9.163, 11.663], [9.2, 8.319, 5.953], [1.401, 8.14, 9.078], [8.0, 7.351, 5.347], [5.765, 0.939, 9.936], [5.835, 0.018, 8.595], [7.66, 8.584, 11.218], [1.862, 1.843, 8.853], [3.276, 1.653, 5.707], [4.326, 7.784, 9.152], [8.442, 2.149, 9.868], [3.203, 4.939, 9.111], [0.799, 4.41, 10.774], [0.924, 6.126, 11.115], [7.862, 4.295, 11.445], [0.871, 6.68, 9.556], [7.012, 6.582, 7.624], [8.437, 5.798, 11.161], [3.934, 6.487, 6.246], [2.91, 8.378, 9.639], [9.583, 1.3, 7.573], [5.411, 6.386, 5.552], [4.66, 1.943, 6.526], [0.157, 7.94, 5.304], [6.974, 6.236, 6.023], [0.87, 10.383, 12.195], [3.2, 1.883, 9.808], [8.323, 2.722, 11.361], [1.915, 0.639, 7.762], [9.534, 1.0, 5.97], [1.792, 3.168, 7.891], [2.84, 7.321, 5.387], [8.152, 7.243, 8.585], [7.395, 0.229, 8.188], [2.162, 9.77, 5.501], [4.149, 7.168, 7.688], [7.429, 4.682, 5.705], [3.195, 5.057, 6.471], [1.643, 8.293, 5.884], [4.591, 1.378, 12.092], [4.757, 6.601, 10.236], [9.048, 9.944, 5.702], [7.467, 2.858, 7.618], [9.903, 5.908, 11.854], [4.244, 3.926, 11.253], [6.032, 0.75, 11.526], [4.41, 3.12, 7.615], [1.981, 0.748, 6.116], [3.56, 2.415, 11.308], [0.661, 1.908, 9.922], [5.327, 9.039, 8.974], [2.097, 2.513, 12.077], [7.337, 3.072, 6.01], [9.196, 7.953, 7.556], [1.437, 8.235, 7.481], [0.202, 9.133, 11.428], [7.652, 0.86, 18.933], [0.647, 8.854, 19.136], [2.405, 0.752, 22.32], [0.652, 7.15, 22.744], [2.682, 10.119, 14.325], [2.408, 9.998, 20.736], [7.581, 2.259, 15.314], [5.906, 10.006, 20.732], [9.404, 0.753, 22.318], [5.905, 7.479, 20.933], [9.371, 10.219, 18.589], [5.905, 0.756, 22.317], [5.904, 6.807, 17.114], [0.704, 1.97, 15.153], [5.905, 2.229, 20.927], [7.689, 2.355, 17.503], [7.656, 8.592, 21.216], [7.656, 4.71, 22.689], [5.905, 6.005, 22.321], [0.656, 3.338, 21.218], [4.156, 4.709, 22.693], [0.689, 3.603, 19.059], [7.834, 7.579, 17.413], [0.725, 2.323, 17.113], [5.905, 1.291, 17.194], [4.131, 6.125, 18.85], [2.363, 6.359, 17.047], [2.393, 3.58, 17.131], [0.655, 4.708, 22.689], [9.406, 7.474, 20.923], [2.543, 1.07, 17.04], [7.658, 7.152, 22.743], [7.602, 8.786, 19.048], [7.656, 3.342, 21.215], [2.405, 7.471, 20.93], [2.238, 8.83, 17.174], [4.154, 8.59, 21.22], [9.455, 4.928, 18.615], [7.655, 9.96, 22.691], [0.654, 9.958, 22.687], [5.941, 3.857, 16.94], [2.405, 2.221, 20.928], [4.167, 0.839, 18.926], [4.203, 8.794, 19.051], [4.153, 7.151, 22.748], [5.909, 5.151, 18.614], [9.406, 2.224, 20.929], [9.574, 8.799, 17.164], [4.213, 3.635, 19.046], [2.377, 4.949, 18.615], [4.154, 3.342, 21.218], [3.979, 7.604, 17.425], [4.328, 2.174, 15.305], [2.387, 10.247, 18.596], [2.405, 6.002, 22.322], [5.904, 4.757, 20.734], [4.154, 1.901, 22.744], [4.156, 9.959, 22.693], [4.089, 2.319, 17.495], [7.654, 1.903, 22.742], [9.403, 10.002, 20.733], [4.712, 9.439, 16.646], [5.904, 10.224, 18.5], [9.406, 4.751, 20.732], [0.655, 1.899, 22.747], [0.66, 6.118, 18.964], [0.66, 7.528, 17.552], [0.581, 0.856, 18.576], [9.405, 6.004, 22.316], [7.594, 3.647, 19.065], [0.656, 8.587, 21.215], [2.407, 4.75, 20.737], [7.919, 10.705, 15.24], [9.11, 0.942, 16.879], [9.449, 3.491, 17.199], [6.153, 10.6, 14.209], [7.17, 9.421, 16.628], [9.528, 10.078, 14.337], [0.849, 0.37, 14.089], [5.942, 3.339, 14.864], [4.384, 10.65, 15.086], [7.526, 7.029, 11.782], [9.46, 6.325, 17.043], [7.691, 6.116, 18.849]]}, "run_times": ["melt and quench of 2 cells with the learned potential PET-MAD, 64 runs (156 atoms): 2,024 to 5,084 s each on 4 vCPUs (AMD EPYC, Intel Xeon).", "r²SCAN relaxation, 128 runs (156 atoms): 91 to 918 s each on 16 vCPUs (AMD EPYC, Intel Xeon).", "HSE06 single point, 4 runs (156 atoms): 401 to 711 s each on 16 vCPUs (AMD EPYC, Intel Xeon)."]}